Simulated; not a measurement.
{"formula": "Au2PuBr6", "space_group": "C2/c", "property": "Mössbauer parameters", "of": {"nucleus": "197Au"}, "method": {"name": "r²SCAN+rVV10", "program": "dft", "known_error": "Those of linear gold(I) were 11 to 38% too small, and those of square-planar gold(III) up to 1.9 mm/s off, most of all where the measured one is near zero. These runs use the DFT code's usual PAW data, as the ground state did."}, "notes": ["The hyperfine field rests on the calculated magnetic order, leaves out its orbital and dipolar parts, which can be as large, and isn't given as a value. It has hardly been tested at this nucleus, and may be several times off.", "Spin–orbit coupling is left out, which can move the gradients at and beside Au and Pu. In our tests it moved some heavy elements' by next to nothing, and Bi's in Bi₂Se₃ by over half.", "The gradients are those of the magnetic state, whose order, uneven filling of the orbitals or slight distortion can give a site a gradient or an asymmetry that the structure's symmetry forbids.", "The remaining notes are on the crystal's structure and ground state.", "A partly filled 5f shell has several states in r²SCAN, and a calculation can end in one that is up to 0.1 eV per atom above the lowest, with another gap and another ranking of the magnetic orders.", "r²SCAN puts the filled 5f levels of plutonium too high and the empty ones too low, which can close a gap.", "Without a U, r²SCAN+rVV10 can turn an insulating oxide or halide with moments into a metal.", "r²SCAN+rVV10 can give a metal moments that are too large, or that the real one lacks, and can choose the wrong order."], "caution": "The crystal's structure or ground state is in some doubt; see the notes after the results.", "values": {"sites": {"Au": {"isomer_shift_mm_per_s": null, "quadrupole_splitting_mm_per_s": -3.24, "Vzz_1e21_V_per_m2": -29.9, "asymmetry": 0.38, "Vzz_axis": "towards a neighbouring Br", "contact_hyperfine_field_T": null}}}, "structure": {"cell": {"a": 13.024, "b": 13.009, "c": 6.766, "beta": 98.58}, "sites": [["Au", "8f", 0.1122, 0.003, 0.3298], ["Pu", "4e", 0, 0.3983, 0.25], ["Br", "8f", 0.1218, 0.4342, 0.6266], ["Br", "8f", 0.1227, 0.1336, 0.589], ["Br", "8f", 0.1276, 0.2641, 0.1159]], "relaxed_in": "r²SCAN+rVV10", "starting_structure": "a calculated one from the Alexandria database"}, "ground_state": {"method": "r²SCAN+rVV10", "program": "dft", "energy_above_hull_meV_per_atom": 72, "magnetic_order": "antiferromagnetic", "kind_of_order_is_decided_in_this_method": false}, "notes_on_the_results": {"notes": ["The parameters are for atoms at rest. Velocities are for the γ ray of 77.3 keV. The splitting has the sign of eQVzz, for the ground level's tabulated quadrupole moment Q of +547 mb (Stone, IAEA, INDC(NDS)-0833, 2021).", "At Au the isomer shift comes out as −0.45 mm/s.", "At Au the calculation gives a contact hyperfine field of size 0.5 to 3.4 T.", "By Löwdin's projections in the DFT code, Au's d orbitals hold 9.73 electrons, and dxy + dx²−y² − (dxz + dyz)/2 − dz² is +0.22, with z along the axis of Vzz. These counts move charge from anions to cations, so they compare only between sites with like neighbours, and to about 0.03 electron. A positive imbalance makes Vzz more positive, but uneven p orbitals, which aren't counted, often outweigh it.", "The isomer shift is against a source in Pt, from the density at the nucleus by a straight line that is fitted to the measured shifts of 12 sites. It misses those by nearly a fifth of their range, so the shift isn't given as a value.", "The remaining notes are on the crystal's structure and ground state.", "The crystal's relaxation moved far from the starting structure.", "The ground state's moments on plutonium are the spins alone, without the orbital moments that spin–orbit coupling brings. The real moments on plutonium, and their order, may be quite different, or they may vanish.", "The magnetic order is undecided, since the lowest states are too close to rank with confidence."]}, "run_times": {"this_property": ["r²SCAN+rVV10 single point with electric field gradients (36 atoms, 96 k-points, spin-polarised): 4.6 min on 16 vCPUs (Intel Xeon).", "r²SCAN+rVV10 single point with electric field gradients on a coarser k-mesh as a check (36 atoms, 48 k-points, spin-polarised): 5.8 min on 16 vCPUs (Intel Xeon).", "r²SCAN+rVV10 single point (36 atoms, 96 k-points, spin-polarised): 4.2 min on 16 vCPUs (AMD EPYC).", "Together these used 3.9 vCPU-hours."]}}